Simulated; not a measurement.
{"formula": "FeRu5", "space_group": "Amm2", "property": "Bader charges", "method": {"name": "r²SCAN, with Bader's analysis of the density", "program": "our DFT code", "known_error": "In our tests on over 100 crystals, our DFT code's and VASP's mean charges of an element differed by 0.01 e in the median, and by about 0.3 e at most, in perchlorates, where our DFT code's match a calculation with all the electrons."}, "notes": ["Sites are numbered by element in the order of the structure's list, and are given only where an element's atoms differ by 0.05 e or more.", "A Bader charge is not an oxidation state: in a salt it's usually smaller, and in an alloy it also counts how the atoms share the space.", "Our own script averages the atoms' charges, and gives any maximum of the density on a bond between two like atoms of a non-metal or metalloid to those atoms.", "Electrons between the atoms, as in an electride, count as an atom's unless the density has a maximum there.", "The remaining notes are on the crystal's structure and ground state.", "r²SCAN puts the magnetic metals Cr, Fe and Co too low in energy beside many of their compounds, so one that has been made can seem unstable, most of all where that element is among its competing phases.", "r²SCAN can give a metal moments that are too large, or that the real one lacks, and can choose the wrong order."], "values": {"mean_charges_e": {"Fe": 0.44, "Ru": -0.09}, "charges_of_unlike_sites_e": {"Ru1": -0.07, "Ru2": -0.07, "Ru3": -0.1, "Ru4": -0.18, "Ru5": -0.01}, "mean_basin_volumes_Å3": {"Fe": 10.4, "Ru": 13.8}}, "structure": {"cell": {"a": 4.244, "b": 2.705, "c": 13.862}, "sites": [["Fe", "2a", 0, 0, 0], ["Ru", "2a", 0, 0, 0.3355], ["Ru", "2a", 0, 0, 0.6671], ["Ru", "2b", 0.5, 0, 0.1117], ["Ru", "2b", 0.5, 0, 0.448], ["Ru", "2b", 0.5, 0, 0.78]], "relaxed_in": "r²SCAN", "starting_structure": "a calculated one from the Alexandria database"}, "ground_state": {"method": "r²SCAN", "program": "our DFT code", "energy_above_hull_meV_per_atom": 52, "magnetic_order": "antiferromagnetic"}, "run_times": {"this_property": ["Our DFT code, r²SCAN single point with Bader charges (12 atoms, 540 k-points, spin-polarised): 74 s on 16 vCPUs (AMD EPYC)."]}}